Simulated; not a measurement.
{"formula": "Sc3ZnGa", "space_group": "Cmcm", "property": "orbital make-up of the electronic states", "method": {"name": "r²SCAN, with Löwdin's projections of the states", "program": "our DFT code", "known_error": "In our tests on 61 crystals, our DFT code and VASP agreed within 0.05 eV on a centre and 1 point on a share nine times in ten, but another choice of orbitals often changes a share by 10 to 60% of itself, and typically moves a centre by 0.1 eV, or by 0.3 for an early metal's d and 0.7 for a metal's p."}, "notes": ["Our DFT code projects the states on free atoms' orbitals, made orthogonal by Löwdin's method, and our own script averages over energy, so counts and shares are approximate.", "A shell's centre is the mean energy of the middle 80% of its filled states, over all its element's atoms, and its marks are the means around their 10% and 90% points. Its count includes its share of the bonds, so a formally empty shell has one too.", "In our tests against measurement (in arXiv:1505.05245 and arXiv:2007.11150), r²SCAN put the d states of Zn and Cd 1.6 to 3.2 eV too high.", "Energies are from the Fermi level, and states are counted down to −17 eV. A shell may have gaps between its marks, so its centre is a mean and needn't be a level. Weight in a distant band can pull a mark far out, and the centre too.", "Densities of states are of both spins, and are converged to about 5%, except beside narrow peaks and in dips. Those at the Fermi level are averaged over about 0.1 eV, so beside a steep edge they take in its tail.", "The rest of the states lies in shells that aren't named, such as most elements' outer s, or in no orbital, as between the atoms. Most metals' empty p shells aren't projected on, so their neighbours' counts and shares take in part of that weight.", "The d shell of Sc is wide enough to take in part of the neighbours' states, so its weight in the filled states and at the Fermi level can be too high.", "The remaining notes are on the crystal's structure and ground state.", "r²SCAN can give a metal moments that are too large, or that the real one lacks, and can choose the wrong order."], "values": {"filled_shells": {"Sc 3d": {"electrons_per_atom": 1.9, "centre_eV": -1.43, "lower_mark_eV": -4.4, "upper_mark_eV": -0.3}, "Zn 3d": {"electrons_per_atom": 9.9, "centre_eV": -7.37, "lower_mark_eV": -7.5, "upper_mark_eV": -7.3}, "Ga 4s": {"electrons_per_atom": 1.3, "centre_eV": -6.58, "lower_mark_eV": -7.8, "upper_mark_eV": -3.9}, "Ga 4p": {"electrons_per_atom": 2.9, "centre_eV": -2.23, "lower_mark_eV": -4.9, "upper_mark_eV": -0.8}}, "states_at_the_fermi_level_per_eV_per_atom": 0.58, "mean_states_per_eV_per_atom_in_ranges_from_the_fermi_level": {"−1.5 to 0 eV": 0.69, "−0.3 to 0 eV": 0.53, "0 to 0.3 eV": 0.59, "0 to 1.5 eV": 0.94}, "shares_at_the_fermi_level_percent": {"Sc 3d": 82, "Ga 4p": 3, "the rest": 13}, "states_at_the_fermi_level_per_eV_per_atom_of_its_element": {"Sc 3d": 0.8, "Zn 3d": 0.013, "Ga 4s": 0.008, "Ga 4p": 0.1}}, "structure": {"cell": {"a": 4.757, "b": 17.533, "c": 4.757}, "sites": [["Sc", "4c", 0, 0.0622, 0.25], ["Sc", "4c", 0, 0.2504, 0.25], ["Sc", "4c", 0, 0.4386, 0.25], ["Zn", "4c", 0, 0.8474, 0.25], ["Ga", "4c", 0, 0.6547, 0.25]], "relaxed_in": "r²SCAN", "starting_structure": "a calculated one from the Alexandria database"}, "ground_state": {"method": "r²SCAN", "program": "our DFT code", "energy_above_hull_meV_per_atom": 48, "magnetic_order": "ferromagnetic"}, "notes_on_the_results": {"notes": ["Within 1.5 eV of the Fermi level the density of states, per eV and atom and averaged over about 0.1 eV, is highest (1.44) at the upper end of that range. Within 1.5 eV of the Fermi level it is lowest (0.51) at −0.25 eV."]}, "run_times": {"this_property": ["Our DFT code, r²SCAN single point with density of states (10 atoms, 8×8×8 k-mesh, 14×14×14 k-mesh for the density of states, spin-polarised): 1.7 min on 16 vCPUs (AMD EPYC)."]}}